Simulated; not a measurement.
{"formula": "BiNb3(PO4)6", "space_group": "R3", "property": "band gap under pressure", "method": {"name": "r²SCAN, from cells of slightly less and more volume with the shape and atoms relaxed, at 0 K", "program": "dft", "known_error": "In our tests of r²SCAN on nine mostly stiff crystals without moments, the gap's dE/d ln V was on average 1.0 eV from the measured one and its dE/dP 7 meV per GPa, though a soft crystal's error per GPa can be many times that."}, "notes": ["The slopes leave out spin–orbit coupling, which can change them."], "caution": "Some of these results are doubtful; see the notes after them.", "values": {"gap_slope_with_pressure_meV_per_GPa": null, "gap_slope_with_log_volume_eV": null, "least_direct_gap_slope_with_log_volume_eV": -0.41, "hydrostatic_bulk_modulus_GPa": 55.3}, "structure": {"cell": {"a": 8.758, "c": 22.459}, "sites": [["Bi", "3a", 0, 0, -0.0001], ["Nb", "3a", 0, 0, 0.2231], ["Nb", "3a", 0, 0, 0.5047], ["Nb", "3a", 0, 0, 0.7228], ["P", "9b", 0.0457, 0.3791, 0.7817], ["P", "9b", 0.0783, 0.6922, 0.2803], ["O", "9b", 0.0231, 0.2037, 0.4608], ["O", "9b", 0.021, 0.8328, 0.2747], ["O", "9b", 0.0599, 0.2111, 0.7702], ["O", "9b", 0.0666, 0.2326, 0.0628], ["O", "9b", 0.1579, 0.7494, 0.6148], ["O", "9b", 0.1577, 0.4712, 0.8376], ["O", "9b", 0.1907, 0.7202, 0.2248], ["O", "9b", 0.1959, 0.7358, 0.3363]], "relaxed_in": "r²SCAN", "starting_structure": "a guess, made by putting other elements into another crystal's structure, and relaxing or resizing it with learned potentials"}, "ground_state": {"method": "r²SCAN", "program": "dft", "energy_above_hull_meV_per_atom": 0, "band_gap_eV": 2.88, "band_gap_with_spin_orbit_eV": 2.84, "magnetic_order": "none"}, "notes_on_the_results": {"notes": ["With 2% less and more volume (steps of 0.02 in ln V), and the shape and atoms relaxed, the pressure changes by +1.14 and −1.07 GPa, which is a bulk modulus of 55.3 GPa. Each 1% of volume changes a by 0.26% and c by 0.48%.", "The r²SCAN gap changes by +13 meV when squeezed and by −21 meV when stretched. Those make no single slope, as the top of the valence bands moves to another k-point when squeezed. The squeezed side alone gives a dE/d ln V of −0.66 eV and the stretched side −1.07, and neither counts as a result.", "The least direct gap changes by +11 meV when squeezed and by −5 meV when stretched, so its dE/d ln V is −0.41 eV and its dE/dP is 7.5 meV per GPa. The two sides differ, so that slope is rough.", "A slope of under 1 eV in the volume is within the method's error, so even its sign is unsure.", "The remaining notes are on the crystal's structure and ground state.", "Without spin–orbit coupling, a wide gap in r²SCAN of an oxide of Bi is typically within about 10% of the measured edge of absorption."]}, "run_times": {"this_property": ["r²SCAN relaxation in a fixed cell, 5 runs (34 atoms, 98 k-points): from 27 s (2 steps) to 75 s (8 steps) on 16 vCPUs (AMD EPYC), summing to 4.1 min.", "r²SCAN single point with band energies, 3 runs (34 atoms, 25 k-points, bands at 30 k-points): 17 to 19 s each on 16 vCPUs (AMD EPYC), summing to 54 s.", "Together these used 81 vCPU-minutes."]}}